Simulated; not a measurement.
{"kind": "the pinning of a ferroelectric domain wall by a point defect", "material": "AlN", "phase": "wurtzite (P6₃mc), whose non-polar parent has flat hexagonal layers. That phase is assumed, and needn't be the stable one, nor switch in practice", "condition": "on its own relaxed lattice", "wall": "180° wall on (10-10), the zigzag inversion boundary IDB*", "defect": "Ga in place of Al, neutral", "site": "at (0.333, 0.667, 0) of the non-polar parent's cell", "method": "Plane-wave PAW DFT at 0 K, with no applied field and no zero-point energy, in our DFT code, whose builds are named with the runs below. The main method is r²SCAN+rVV10, on whose forces the structures were relaxed. The periodic cell has 432 sites and two walls, and is 24 Å long. Its vectors are held at the clean cell's, midway through a step. The defect repeats every 12.4 Å along the wall, one to 185 Å², and every energy is for that area. One wall was put at 4 places, 2.7 Å apart. At each, the defect began on its own site, wherever the switching had carried that, and its diffusion wasn't searched. Deep in a domain the defect lies 7.2 Å or more from either wall. Each time DFT relaxed it, the learned potential PET-MAD then relaxed 11 shaken copies, and DFT tried the lowest other forms that it found, and those from the wall's other places, if any. A wall's stated distance leaves out any slide or lean of under a fifth of a step. At its lowest place, the host's moves and any empty site count from a clean cell whose wall lies only about there, which can shift them by 0.1 Å or more. A climbing elastic band joins each place to the next. It began on the clean wall's path, and on another too where PET-MAD found a lower one from other orders of the moving rows. The wall was held flat, so that all the rows of atoms in one plane reverse together, and PET-MAD proposed the band's steps. A wall that moves row by row meets lower barriers. The values in r²SCAN, PBEsol, LDA and HSE06 are single points on the main method's structures, stretched to each one's own lattice, which tend to agree better than separate relaxations would. Our DFT code's energies are on a shifted 2×2×1 k-mesh, at a cutoff of 540 eV (510 in HSE06). Its search for lower electronic states was on for each of those points, which were closed shells, without spin.", "numerical_checks": "For 55 cases in AlN, GaN and ZnO, a cell of 1.5 or 2 times the area, with longer columns, changed 54 bindings by 0.012 eV on average (7% of their mean size, and 0.15 eV at most, though some under 0.04 eV rose by half or more), and one by 0.22 eV, or 46% (GaN's N vacancy with a charge of +3, which took another form in the wider cell). But the barrier through the defect, less the clean wall's, fell in 46 of the 47 that have one, on average by about 100% of its mean size, and in nine enough to change its sign. For three defects in PbTiO₃, at 2.25 times the area, those two changes were 27% and 87%. For six at HfO₂'s Pbca wall, at twice the area, they were 7% and 104%, and for a charged vacancy the second changed sign. At another of HfO₂'s (010) walls three bindings fell by 8 to 38%, most for a charged vacancy that had held the wall partway through a step. So barriers, and such bindings, hold only for the cell that is named. Other walls of fluorites, and the niobates, hadn't been compared so. In 16 cases VASP's bindings on the same structures differed by 4% on average. Three times as many shaken copies changed none of 15 defects in AlN, HfO₂ and PbTiO₃ by over 1 meV, but shakes can miss a lower form altogether. Only fluorites can have had such starts, and the method says if they did. ", "series": ["The 180° wall on (10-10), the zigzag inversion boundary IDB*, in AlN, on its own relaxed lattice, with a defect at (0.333, 0.667, 0) of the non-polar parent's cell, in a supercell of 432 sites, changing the defect", "The 180° wall on (10-10), the zigzag inversion boundary IDB*, in AlN, with Ga in place of Al, neutral, at (0.333, 0.667, 0) of the non-polar parent's cell, changing the cell's width"], "lab_check": "No measured barrier or binding energy was found, nor any directly measured wall energy, so those are unchecked. The main method met five of six marks on walls' structure and gap, which were set beforehand. At GaN's (10-10) wall one domain's Ga layers lie 7.5 pm along c from the other's N layers, against a measured 8 ± 1 (7% less), and the wall expands by 4.7 pm, against 0 ± 4, which is the miss (1.7% of the planes' spacing; Labat et al., doi:10.1021/acsnano.5b03857). That plane is lower than (11-20), as is seen. The gap there is unchanged within 0.4%, where luminescence suggests a fall of 0.55% (arXiv:1607.04036). That met its mark only barely, so small changes of a gap shouldn't be trusted. In GaN with 31% Sc, the steps between facing columns are 2% larger for the metals, and 15% smaller for N, than those imaged in a film that its authors modelled at that share (arXiv:2312.08645).", "frame": "The wall lies in the xy plane, with the domain A above it and B below, and a step moves it upwards, so that B grows. From the non-polar parent, A's cations are shifted against its anions towards +x, and B's towards −x, and at a 90° wall both towards +z as well. A row is a line of atoms along x.", "meanings": "The binding energy is how far the lowest of the wall's places lies below the defect deep in the domain that it prefers. It's about zero or negative for a defect that repels the wall. The highest climb is the largest rise from any place to a later one as the wall passes, where steps beyond those calculated are taken to have the clean barrier.", "binding_energy_eV": {"r²SCAN+rVV10": 0.001, "r²SCAN": 0.001, "PBEsol": 0.001, "LDA": 0.001, "HSE06": 0.001}, "energy_deep_in_B_less_that_deep_in_A_eV": {"r²SCAN+rVV10": 0.0, "r²SCAN": 0.0, "PBEsol": 0.0, "LDA": 0.0, "HSE06": 0.0}, "clean_wall's_barrier_eV": {"r²SCAN+rVV10": 6.034, "r²SCAN": 6.017, "PBEsol": 5.594, "LDA": 5.791, "HSE06": 5.947}, "barrier_of_the_step_through_the_defect_upwards_and_downwards_eV": {"r²SCAN+rVV10": [6.094, 6.072], "r²SCAN": [6.076, 6.056], "PBEsol": [5.647, 5.626], "LDA": [5.844, 5.827], "HSE06": [6.006, 5.989]}, "highest_climb_to_pass_the_defect_upwards_and_downwards_eV": {"r²SCAN+rVV10": [6.142, 6.143], "r²SCAN": [6.124, 6.126], "PBEsol": [5.687, 5.689], "LDA": [5.89, 5.891], "HSE06": [6.052, 6.053]}, "agreement": "Every method puts the defect's binding energy to the wall within 0.02 of zero. The methods agree on the sign of the barrier of the step through the defect, as the mean of its two directions, less the clean wall's, and span 14% of the largest value. The methods agree on the sign of the highest climb to pass the defect, in the harder direction, less the clean wall's barrier, and span 13% of the largest value.", "as_the_wall_passes": {"states": ["defect deep in A", "wall 3.6 Å below the defect", "top of band 1", "wall 0.9 Å below the defect", "top of band 2", "wall 1.8 Å above the defect", "top of band 3", "wall 4.5 Å above the defect", "defect deep in B"], "energies_eV": {"r²SCAN+rVV10": [0.0, 0.002, 6.099, 0.048, 6.142, 0.069, 6.069, -0.001, 0.0], "r²SCAN": [0.0, 0.002, 6.08, 0.048, 6.124, 0.068, 6.05, -0.001, 0.0], "PBEsol": [0.0, 0.003, 5.652, 0.041, 5.687, 0.061, 5.626, -0.001, 0.0], "LDA": [0.0, 0.003, 5.849, 0.046, 5.89, 0.062, 5.823, -0.001, 0.0], "HSE06": [0.0, 0.002, 6.002, 0.046, 6.052, 0.063, 5.978, -0.001, 0.0]}}, "in_r²SCAN+rVV10": {"clean_wall_energy_mJ_per_m2": 257, "single_domain": {"lattice_Å": {"a": 3.104, "c": 4.973}, "change_of_polarisation_as_the_wall_passes_by_Berry_phases_µC_per_cm2": 269.7}, "deep_in_A": {"Ga in place of Al": {"distances_to_the_nearest_counter_ions_Å": [1.94, 1.94, 1.94, 1.95, 3.08], "Bader_charge": 1.66}, "furthest_move_of_a_host_atom": "N, by 0.06 Å"}, "deep_in_B": {"Ga in place of Al": {"distances_to_the_nearest_counter_ions_Å": [1.94, 1.94, 1.94, 1.95, 3.08], "Bader_charge": 1.66}, "furthest_move_of_a_host_atom": "N, by 0.06 Å"}, "at_the_lowest_of_the_wall's_places": {"Ga in place of Al": {"distances_to_the_nearest_counter_ions_Å": [1.93, 1.94, 1.94, 1.95, 3.08], "Bader_charge": 1.66}, "furthest_move_of_a_host_atom": "N, by 0.06 Å"}}, "from_the_last_filled_level_to_the_first_empty_one_on_the_k-mesh_deep_in_A_deep_in_B_and_at_the_lowest_place_eV": {"r²SCAN+rVV10": [5.18, 5.18, 5.18], "HSE06": [5.93, 5.93, 5.93], "with_the_walls_and_no_defect": {"r²SCAN+rVV10": 5.18, "HSE06": 5.93}}, "structure_in_r²SCAN+rVV10": {"about": "The atoms within 3.9 Å of the defect at the lowest of the wall's places, in Å from it.", "atoms": ["Ga 0.000 0.000 0.000", "N 0.611 1.590 0.918", "N 0.611 -1.590 0.918", "N 0.612 0.000 -1.839", "N -1.950 0.000 -0.002", "Al -2.496 -1.559 0.893", "Al -2.496 1.559 0.892", "Al 2.500 -1.556 0.891", "Al 2.500 1.556 0.891", "Al -2.493 0.000 -1.803", "N 3.080 0.000 -0.002", "Al 2.503 0.000 -1.800", "Al 0.007 -3.112 -0.001", "Al 0.006 3.113 -0.001", "Al 0.006 -1.557 -2.698", "Al 0.006 1.557 -2.698", "Al 0.003 -1.556 2.703", "Al 0.003 1.556 2.703", "N 0.586 0.000 3.558", "N -1.885 -1.552 2.682", "N -1.886 1.553 2.683", "N 0.595 -3.103 -1.794", "N 0.595 3.103 -1.794", "N -1.892 -3.103 -0.002", "N -1.893 3.104 -0.002", "N -1.892 -1.551 -2.691", "N -1.893 1.551 -2.691"]}, "run_times": ["r²SCAN+rVV10 relaxation of the unit cell in our DFT code, with starts or steps proposed by the learned potential PET-MAD, and its Berry phases (4 atoms): 26 s on 8 vCPUs (AMD EPYC).", "r²SCAN+rVV10 relaxations and elastic bands of a clean wall in our DFT code, with starts or steps proposed by the learned potential PET-MAD (36 atoms): 259 s on 8 vCPUs (AMD EPYC).", "r²SCAN+rVV10 single points in our DFT code, with a search for lower electronic states (36 atoms): 39 s on 8 vCPUs (AMD EPYC).", "r²SCAN+rVV10 relaxations and elastic bands of the clean wall in the defect's cell, in our DFT code, with starts or steps proposed by the learned potential PET-MAD (432 atoms): 4,038 s on 32 vCPUs (AMD EPYC).", "r²SCAN+rVV10 relaxations of the defect with the wall at one place, in our DFT code, with starts or steps proposed by the learned potential PET-MAD, 6 runs (432 atoms): 281 to 715 s each on 16 vCPUs (AMD EPYC, AMD EPYC 9755, Intel Xeon, Intel Xeon 6975P-C).", "r²SCAN+rVV10 relaxations in our DFT code, where the defect's forms at the wall's places differed, from each other's: 7 s on 16 vCPUs (Intel Xeon).", "r²SCAN+rVV10 elastic bands of one step of the wall, in our DFT code, with starts or steps proposed by the learned potential PET-MAD, 3 runs (432 atoms): 3,471 to 7,493 s each on 16 vCPUs (Intel Xeon 6975P-C).", "r²SCAN+rVV10 single points in our DFT code, with a search for lower electronic states, 2 runs (432 atoms): 626 to 1,376 s each on 16 vCPUs (AMD EPYC, Intel Xeon).", "r²SCAN relaxation of the unit cell in our DFT code, with starts or steps proposed by the learned potential PET-MAD, and its Berry phases (4 atoms): 22 s on 8 vCPUs (AMD EPYC).", "r²SCAN single points in our DFT code, with a search for lower electronic states, 2 runs (432 atoms): 438 to 1,261 s each on 16 vCPUs (AMD EPYC).", "PBEsol relaxation of the unit cell in our DFT code, with starts or steps proposed by the learned potential PET-MAD, and its Berry phases (4 atoms): 20 s on 8 vCPUs (AMD EPYC).", "PBEsol single points in our DFT code, with a search for lower electronic states, 2 runs (432 atoms): 320 to 1,859 s each on 16 vCPUs (AMD EPYC, Intel Xeon).", "LDA relaxation of the unit cell in our DFT code, with starts or steps proposed by the learned potential PET-MAD, and its Berry phases (4 atoms): 17 s on 8 vCPUs (AMD EPYC).", "LDA single points in our DFT code, with a search for lower electronic states, 2 runs (432 atoms): 318 to 1,996 s each on 16 vCPUs (AMD EPYC, Intel Xeon).", "HSE06 relaxation of the unit cell in our DFT code, with starts or steps proposed by the learned potential PET-MAD (4 atoms): 19 s on 8 vCPUs (AMD EPYC).", "HSE06 single points in our DFT code, with a search for lower electronic states (432 atoms): 184 s on one H200.", "HSE06 single points in our DFT code, with a search for lower electronic states (432 atoms): 339 s on one H100."]}